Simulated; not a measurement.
{"formula": "ScNi2Sb", "space_group": "P6_3/mmc", "property": "plasma frequency and Fermi velocity", "method": {"name": "r²SCAN", "program": "The DFT code and BoltzTraP2 26.3.1", "known_error": "In our tests on 28 metals, its plasma frequencies missed the measured ones by 13% in the median and were mostly too high, most of all in the magnets Fe and FeSn, at 1.7 and 2.6 times the measured."}, "notes": ["BoltzTraP2 interpolated the bands from 150 irreducible k-points. The sums over the Fermi surface are at 300 K, without spin–orbit coupling. The plasma frequency is Drude's, unscreened. All electrons are taken to have one mean free path λ, which isn't calculated. Correlations that make electrons heavier are left out."], "structure": {"cell": {"a": 4.195, "c": 8.229}, "sites": [["Sc", "2c", "1/3", "2/3", 0.25], ["Ni", "4f", "1/3", "2/3", 0.591], ["Sb", "2a", 0, 0, 0]], "relaxed_in": "r²SCAN", "starting_structure": "a calculated one from the Alexandria database"}, "values": {"plasma_frequency_eV": 3.79, "rms_fermi_velocity_1e5_m_per_s": 3.28, "resistivity_times_mean_free_path_1e-16_ohm_m2": 14.1, "lowest_plasma_frequency_eV": 2.19, "highest_plasma_frequency_eV": 4.37, "resistivity_times_mean_free_path_along_best_axis_1e-16_ohm_m2": 11.8, "resistivity_times_mean_free_path_along_worst_axis_1e-16_ohm_m2": 23.1}, "ground_state": {"method": "r²SCAN", "program": "dft", "energy_above_hull_meV_per_atom": 140, "magnetic_order": "none"}, "notes_on_the_results": {"notes": ["The plasma frequency is 4.37 eV in the ab plane and 2.19 along c, with a root mean square of 3.79. On their own k-mesh, these sums have 0.80 states per eV and atom at the Fermi level.", "The resistivity times λ is 11.8 × 10⁻¹⁶ Ω m² in the ab plane and 23.1 along c, with a harmonic mean of 14.1."]}, "run_times": {"this_property": ["r²SCAN single point with band energies, 2 runs (8 atoms, 500 k-points): 13 s (bands at 64 k-points) and 32 s (bands at 150 k-points) on 4 vCPUs.", "r²SCAN single point with band energies (8 atoms, 500 k-points, bands at 320 k-points): 29 s on 16 vCPUs (Intel Xeon).", "BoltzTraP2, band interpolation and Boltzmann transport, 2 runs (8 atoms, 6 bands): 5 s (64 irreducible k-points) and 6 s (150 irreducible k-points) on 4 vCPUs (Intel Xeon).", "Together these used 11 vCPU-minutes."]}}